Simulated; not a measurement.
{"formula": "BaSrSi4", "space_group": "Pnma", "property": "phonon spectrum", "method": {"name": "harmonic phonons by finite displacements in r²SCAN", "program": "The DFT code for the forces and phonopy 4.13 for the interpolation, with our own scripts for the force constants and sums", "known_error": "In our tests of r²SCAN on insulators without moments, the highest optical frequency at Γ, without any longitudinal shift, was typically 1.3% from the measured one (91 crystals) and the entropy at 298 K 1.2% (62), with nine in ten within about 6 and 4%, but one soft polar mode was 30% too low."}, "notes": ["The force constants are from frozen waves at 8 distinct wavevectors, on a superlattice that is at least 13 Å across.", "The LO–TO splitting is from Born charges and ε∞ found by perturbation theory with r²SCAN.", "The sums over the modes are given whether or not the crystal survives to each temperature, and leave out anharmonicity and thermal expansion.", "An instability between the calculated wavevectors could be missed, as could a weak one to a uniform strain.", "The Debye temperature is that of a Debye spectrum with the same mean frequency, and can lie far from the usual one, which rests on the sound waves.", "The dispersion's lines are in the reciprocal axes of the conventional cell, and run from Γ up to the wave that doubles the primitive cell. A point with * is interpolated, which is least sure for the lowest branches, and can make a real mode imaginary. At ζ = 0 the longitudinal modes have their shift for that direction.", "Wavevectors q are in the reciprocal axes of the conventional cell."], "caution": "The crystal's structure or ground state is in some doubt; see the notes after the results.", "values": {"has_imaginary_modes": false, "highest_frequency_cm-1": 507, "optical_frequencies_at_gamma_cm-1": [51, 60, 60, 61, 66, 70, 71, 71, 73, 74, 78, 78, 79, 81, 84, 84, 86, 86, 90, 94, 95, 101, 101, 103, 105, 114, 118, 122, 123, 123, 127, 131, 131, 131, 131, 132, 136, 137, 138, 138, 144, 146, 146, 154, 154, 294, 294, 297, 300, 306, 308, 309, 311, 369, 369, 371, 372, 379, 380, 380, 382, 389, 391, 391, 392, 505, 506, 506, 507], "frequencies_at_zone_boundary_cm-1": {"q = (1/2, 0, 1/2)": [31, 31, 46, 46, 48, 48, 55, 55, 70, 70, 70, 70, 77, 77, 82, 82, 83, 83, 85, 85, 90, 90, 95, 95, 95, 95, 97, 97, 123, 123, 126, 126, 126, 126, 131, 131, 133, 133, 137, 137, 139, 139, 139, 139, 152, 152, 162, 162, 296, 296, 297, 297, 307, 307, 310, 310, 370, 370, 370, 370, 379, 379, 381, 381, 390, 390, 392, 392, 506, 506, 506, 506], "q = (0, 0, 1/2)": [33, 33, 39, 39, 60, 60, 64, 64, 67, 67, 76, 76, 77, 77, 78, 78, 82, 82, 83, 83, 87, 87, 94, 94, 98, 98, 104, 104, 118, 118, 122, 122, 128, 128, 130, 130, 132, 132, 135, 135, 138, 138, 142, 142, 150, 150, 162, 162, 294, 294, 299, 299, 307, 307, 310, 310, 369, 369, 371, 371, 380, 380, 381, 381, 390, 390, 392, 392, 506, 506, 507, 507], "q = (1/2, 0, 0)": [44, 44, 44, 44, 47, 47, 56, 56, 57, 57, 74, 74, 74, 74, 79, 79, 80, 80, 82, 82, 88, 88, 92, 92, 101, 101, 108, 108, 123, 123, 126, 126, 126, 126, 127, 127, 132, 132, 136, 136, 137, 137, 141, 141, 153, 153, 166, 166, 296, 296, 297, 297, 306, 306, 310, 310, 369, 369, 370, 370, 379, 379, 381, 381, 390, 390, 392, 392, 506, 506, 506, 506], "q = (1/2, 1/2, 0)": [48, 48, 48, 48, 68, 68, 68, 68, 70, 70, 70, 70, 76, 76, 76, 76, 90, 90, 90, 90, 102, 102, 102, 102, 108, 108, 108, 108, 119, 119, 119, 119, 125, 125, 125, 125, 136, 136, 136, 136, 145, 145, 145, 145, 152, 152, 152, 152, 297, 297, 297, 297, 310, 310, 310, 310, 370, 370, 370, 370, 382, 382, 382, 382, 391, 391, 391, 391, 507, 507, 507, 507], "q = (1/2, 1/2, 1/2)": [48, 48, 48, 48, 65, 65, 65, 65, 68, 68, 68, 68, 74, 74, 74, 74, 91, 91, 91, 91, 103, 103, 103, 103, 108, 108, 108, 108, 119, 119, 119, 119, 127, 127, 127, 127, 135, 135, 135, 135, 145, 145, 145, 145, 151, 151, 151, 151, 297, 297, 297, 297, 310, 310, 310, 310, 370, 370, 370, 370, 382, 382, 382, 382, 391, 391, 391, 391, 507, 507, 507, 507], "q = (0, 1/2, 0)": [55, 55, 58, 58, 69, 69, 70, 70, 71, 71, 75, 75, 75, 75, 80, 80, 80, 80, 93, 93, 98, 98, 99, 99, 105, 105, 106, 106, 120, 120, 120, 120, 128, 128, 129, 129, 131, 131, 136, 136, 144, 144, 144, 144, 147, 147, 152, 152, 294, 294, 299, 299, 309, 309, 311, 311, 369, 369, 372, 372, 382, 382, 382, 382, 390, 390, 391, 391, 507, 507, 507, 507], "q = (0, 1/2, 1/2)": [56, 56, 60, 60, 64, 64, 67, 67, 74, 74, 75, 75, 76, 76, 81, 81, 82, 82, 87, 87, 100, 100, 103, 103, 105, 105, 106, 106, 116, 116, 118, 118, 126, 126, 130, 130, 130, 130, 137, 137, 144, 144, 144, 144, 146, 146, 156, 156, 294, 294, 299, 299, 309, 309, 310, 310, 369, 369, 372, 372, 382, 382, 382, 382, 391, 391, 391, 391, 507, 507, 507, 507]}, "dispersion_cm-1": {"(ζ, 0, 0)": {"ζ = 0": [0, 0, 0, 51, 60, 61, 61, 66, 70, 71, 73, 74, 74, 77, 78, 79, 81, 84, 84, 86, 86, 90, 94, 95, 101, 101, 103, 105, 114, 118, 122, 123, 127, 131, 131, 131, 131, 132, 136, 137, 138, 138, 139, 144, 146, 146, 154, 173, 293, 294, 297, 300, 306, 308, 309, 311, 369, 369, 371, 372, 379, 380, 380, 382, 389, 391, 391, 392, 505, 506, 506, 507], "ζ = 1/4*": [24, 25, 27, 52, 53, 55, 57, 62, 62, 71, 72, 74, 74, 77, 77, 77, 80, 82, 83, 88, 89, 91, 94, 94, 101, 101, 101, 106, 118, 120, 123, 124, 127, 128, 129, 130, 131, 135, 135, 136, 137, 138, 139, 143, 148, 154, 154, 172, 295, 295, 297, 299, 306, 307, 310, 311, 369, 370, 370, 371, 379, 379, 381, 382, 389, 390, 392, 392, 506, 506, 506, 507], "ζ = 1/2": [44, 44, 44, 44, 47, 47, 56, 56, 57, 57, 74, 74, 74, 74, 79, 79, 80, 80, 82, 82, 88, 88, 92, 92, 101, 101, 108, 108, 123, 123, 126, 126, 126, 126, 127, 127, 132, 132, 136, 136, 137, 137, 141, 141, 153, 153, 166, 166, 296, 296, 297, 297, 306, 306, 310, 310, 369, 369, 370, 370, 379, 379, 381, 381, 390, 390, 392, 392, 506, 506, 506, 506]}, "(0, ζ, 0)": {"ζ = 0": [0, 0, 0, 51, 60, 61, 61, 66, 70, 71, 71, 73, 74, 77, 78, 79, 81, 84, 84, 86, 86, 90, 94, 95, 101, 101, 103, 105, 114, 118, 122, 123, 125, 127, 131, 131, 131, 131, 132, 136, 137, 138, 144, 146, 146, 154, 154, 171, 293, 294, 297, 300, 306, 308, 309, 311, 369, 369, 371, 372, 379, 380, 380, 382, 389, 391, 391, 392, 505, 506, 506, 507], "ζ = 1/4*": [31, 34, 53, 60, 62, 63, 64, 70, 71, 71, 73, 73, 75, 80, 81, 81, 82, 82, 83, 88, 92, 96, 98, 98, 98, 101, 107, 107, 115, 118, 121, 122, 128, 128, 129, 130, 132, 132, 133, 136, 137, 137, 143, 145, 146, 153, 153, 164, 294, 294, 298, 300, 307, 309, 309, 311, 369, 369, 371, 372, 380, 381, 381, 383, 389, 391, 391, 392, 506, 506, 506, 507], "ζ = 1/2": [55, 55, 58, 58, 69, 69, 70, 70, 71, 71, 75, 75, 75, 75, 80, 80, 80, 80, 93, 93, 98, 98, 99, 99, 105, 105, 106, 106, 120, 120, 120, 120, 128, 128, 129, 129, 131, 131, 136, 136, 144, 144, 144, 144, 147, 147, 152, 152, 294, 294, 299, 299, 309, 309, 311, 311, 369, 369, 372, 372, 382, 382, 382, 382, 390, 390, 391, 391, 507, 507, 507, 507]}, "(0, 0, ζ)": {"ζ = 0": [0, 0, 0, 51, 60, 61, 62, 66, 70, 71, 71, 73, 74, 77, 78, 79, 81, 84, 84, 86, 87, 90, 94, 95, 101, 101, 103, 106, 114, 118, 123, 123, 127, 128, 131, 131, 131, 132, 135, 136, 137, 138, 138, 144, 146, 154, 154, 168, 293, 294, 297, 300, 306, 308, 309, 311, 369, 370, 371, 372, 379, 380, 380, 382, 389, 391, 391, 392, 505, 506, 506, 507], "ζ = 1/4*": [18, 21, 31, 45, 53, 62, 64, 66, 69, 73, 74, 75, 76, 77, 80, 80, 80, 84, 84, 85, 86, 88, 90, 96, 98, 100, 102, 105, 115, 120, 121, 123, 127, 129, 130, 131, 131, 134, 135, 136, 136, 138, 139, 143, 147, 153, 156, 166, 294, 294, 298, 300, 306, 307, 310, 311, 369, 370, 371, 372, 379, 380, 380, 382, 390, 391, 391, 392, 506, 506, 506, 507], "ζ = 1/2": [33, 33, 39, 39, 60, 60, 64, 64, 67, 67, 76, 76, 77, 77, 78, 78, 82, 82, 83, 83, 87, 87, 94, 94, 98, 98, 104, 104, 118, 118, 122, 122, 128, 128, 130, 130, 132, 132, 135, 135, 138, 138, 142, 142, 150, 150, 162, 162, 294, 294, 299, 299, 307, 307, 310, 310, 369, 369, 371, 371, 380, 380, 381, 381, 390, 390, 392, 392, 506, 506, 507, 507]}}, "density_of_states": {"bin_width_cm-1": 40, "percent_of_modes": [2, 20, 20, 24, 1, 0, 0, 11, 0, 17, 0, 0, 6]}, "mean_frequency_cm-1": 193, "mean_frequency_by_element_cm-1": {"Ba": 85, "Sr": 84, "Si": 247}, "debye_temperature_of_the_mean_frequency_K": 370, "widest_gap_cm-1": 120, "branch_groups": [{"branches": 48, "range_cm-1": [0, 173], "kinetic_energy_percent": {"Si": 50, "Ba": 25, "Sr": 25}}, {"branches": 4, "range_cm-1": [293, 300], "kinetic_energy_percent": {"Si": 99}}, {"branches": 4, "range_cm-1": [306, 311], "kinetic_energy_percent": {"Si": 99}}, {"branches": 4, "range_cm-1": [369, 372], "kinetic_energy_percent": {"Si": 100}}, {"branches": 4, "range_cm-1": [379, 383], "kinetic_energy_percent": {"Si": 100}}, {"branches": 4, "range_cm-1": [389, 392], "kinetic_energy_percent": {"Si": 100}}, {"branches": 4, "range_cm-1": [505, 507], "kinetic_energy_percent": {"Si": 100}}], "zero_point_energy_meV_per_atom": 35.9, "vibrational_free_energy_meV_per_atom": {"50 K": 35, "100 K": 30, "200 K": 10, "298 K": -21, "600 K": -157, "1000 K": -396}, "vibrational_entropy_J_per_K_mol_atoms": {"50 K": 4.9, "100 K": 13.2, "200 K": 25.7, "298 K": 34.3, "600 K": 50.8, "1000 K": 63.4}, "isochoric_heat_capacity_J_per_K_mol_atoms": {"50 K": 8.8, "100 K": 15.1, "200 K": 20.5, "298 K": 22.6, "600 K": 24.3, "1000 K": 24.7}, "isochoric_specific_heat_at_298_K_J_per_g_K": 0.402, "mean_on_site_force_constant_N_per_m": {"Ba": 67, "Sr": 41, "Si": 133}, "rms_displacement_along_one_axis_at_298_K_Å": {"Ba": 0.109, "Sr": 0.131, "Si": 0.125}, "rms_displacement_along_one_axis_at_0_K_Å": {"Ba": 0.041, "Sr": 0.051, "Si": 0.06}, "rms_displacement_by_axis_at_298_K_Å": {"Ba": {"a": 0.11, "b": 0.111, "c": 0.106}, "Sr": {"a": 0.148, "b": 0.115, "c": 0.129}, "Si": {"a": 0.127, "b": 0.124, "c": 0.124}}}, "structure": {"cell": {"a": 9.158, "b": 6.578, "c": 11.25}, "sites": [["Ba", "4c", 0.019, 0.25, 0.1868], ["Sr", "4c", 0.3579, 0.25, 0.906], ["Si", "4c", 0.1981, 0.25, 0.4624], ["Si", "4c", 0.4047, 0.25, 0.5952], ["Si", "8d", 0.1874, 0.0684, 0.6465]], "relaxed_in": "r²SCAN", "starting_structure": "a calculated one from the Alexandria database"}, "ground_state": {"method": "r²SCAN", "program": "dft", "energy_above_hull_meV_per_atom": 50, "magnetic_order": "none"}, "notes_on_the_results": {"notes": ["The optical frequencies at Γ are without the shift of the longitudinal modes, which takes none above the highest.", "The zone's boundary is listed only where a wave doubles the cell. The softest mode there has 47% of its kinetic energy on Sr, 30% on Si and 23% on Ba. Sr moves furthest.", "The remaining notes are on the crystal's structure and ground state.", "Another structure of this formula, one from the Materials Project in space group C222_1, lies 37 meV per atom below the crystal.", "At its size, the gap in r²SCAN is typically 20 to 40% too narrow, by our tests, and can be under half the real one."]}, "run_times": {"this_property": ["r²SCAN single point, 92 runs: from 16 s (24 atoms, 64 k-points) to 2.4 min (48 atoms, 32 k-points) on 16 vCPUs, summing to 99 min.", "r²SCAN DFPT permittivity and Born charges with their ground state (24 atoms, 54 k-points, further k-points of its own for the field's response): 87 s on 16 vCPUs (Intel Xeon).", "phonopy, phonon spectrum and thermal properties from given force constants (24 atoms): 3 s on 4 vCPUs (AMD EPYC).", "phonopy, phonon density of states from given force constants (24 atoms): 2 s on 4 vCPUs (AMD EPYC).", "phonopy, phonon dispersion from given force constants (24 atoms): 2 s on 4 vCPUs (AMD EPYC).", "Together these used 27 vCPU-hours."]}}